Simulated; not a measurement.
{"formula": "Ca2Zn3Ga4Si", "space_group": "P-4m2", "property": "orbital make-up of the electronic states", "method": {"name": "r²SCAN, with Löwdin's projections of the states", "program": "our DFT code", "known_error": "In our tests on 61 crystals, our DFT code and VASP agreed within 0.05 eV on a centre and 1 point on a share nine times in ten, but another choice of orbitals often changes a share by 10 to 60% of itself, and typically moves a centre by 0.1 eV, or by 0.3 for an early metal's d and 0.7 for a metal's p."}, "notes": ["Our DFT code projects the states on free atoms' orbitals, made orthogonal by Löwdin's method, and our own script averages over energy, so counts and shares are approximate.", "A shell's centre is the mean energy of the middle 80% of its filled states, over all its element's atoms, and its marks are the means around their 10% and 90% points. Its count includes its share of the bonds, so a formally empty shell has one too.", "In our tests against measurement (in arXiv:1505.05245 and arXiv:2007.11150), r²SCAN put the d states of Zn and Cd 1.6 to 3.2 eV too high.", "Energies are from the Fermi level, and states are counted down to −17 eV. A shell may have gaps between its marks, so its centre is a mean and needn't be a level. Weight in a distant band can pull a mark far out, and the centre too.", "Densities of states are of both spins, and are converged to about 5%, except beside narrow peaks and in dips. Those at the Fermi level are averaged over about 0.1 eV, so beside a steep edge they take in its tail.", "The rest of the states lies in shells that aren't named, such as most elements' outer s, or in no orbital, as between the atoms. Most metals' empty p shells aren't projected on, so their neighbours' counts and shares take in part of that weight.", "The empty d shell of Ca is projected on for the shares, and not for the counts.", "The d shell of Ca is wide enough to take in part of the neighbours' states, so its weight at the Fermi level can be too high."], "structure": {"cell": {"a": 4.119, "c": 10.972}, "sites": [["Ca", "2g", 0, 0.5, 0.2524], ["Zn", "1a", 0, 0, 0], ["Zn", "2g", 0, 0.5, 0.6384], ["Ga", "1c", 0.5, 0.5, 0.5], ["Ga", "1d", 0, 0, 0.5], ["Ga", "2g", 0, 0.5, 0.8612], ["Si", "1b", 0.5, 0.5, 0]], "relaxed_in": "r²SCAN", "starting_structure": "a calculated one from the Alexandria database"}, "values": {"filled_shells": {"Zn 3d": {"electrons_per_atom": 9.9, "centre_eV": -7.79, "lower_mark_eV": -8.1, "upper_mark_eV": -7.5}, "Ga 4s": {"electrons_per_atom": 1.4, "centre_eV": -6.64, "lower_mark_eV": -10.1, "upper_mark_eV": -2.3}, "Ga 4p": {"electrons_per_atom": 2.9, "centre_eV": -3.18, "lower_mark_eV": -7.9, "upper_mark_eV": -0.7}, "Si 3p": {"electrons_per_atom": 3.0, "centre_eV": -4.11, "lower_mark_eV": -8.3, "upper_mark_eV": -1.3}}, "states_at_the_fermi_level_per_eV_per_atom": 0.2, "mean_states_per_eV_per_atom_in_ranges_from_the_fermi_level": {"−1.5 to 0 eV": 0.33, "−0.3 to 0 eV": 0.25, "0 to 0.3 eV": 0.19, "0 to 1.5 eV": 0.29}, "shares_at_the_fermi_level_percent": {"Ga 4p": 45, "Ca 3d": 21, "Si 3p": 8, "Ga 4s": 5, "Zn 3d": 1, "the rest": 20}, "states_at_the_fermi_level_per_eV_per_atom_of_its_element": {"Ca 3d": 0.22, "Zn 3d": 0.009, "Ga 4s": 0.027, "Ga 4p": 0.23, "Si 3p": 0.15}}, "ground_state": {"method": "r²SCAN", "program": "our DFT code", "energy_above_hull_meV_per_atom": 53, "magnetic_order": "none"}, "notes_on_the_results": {"notes": ["Within 1.5 eV of the Fermi level the density of states, per eV and atom and averaged over about 0.1 eV, is highest (0.55) at +1.30 eV. Within 1.5 eV of the Fermi level it is lowest (0.18) at +0.55 eV."]}, "run_times": {"this_property": ["Our DFT code, r²SCAN single point with density of states, 2 runs (10 atoms, 324 k-points, 1,536-point k-mesh for the density of states): 17 to 24 s each on 16 vCPUs (AMD EPYC).", "Of these, the runs added for the analysis of the shells (methods run: r²SCAN) used 6.4 vCPU-minutes.", "Of these, the runs added for the analysis of the Fermi level (methods run: r²SCAN) used 4.5 vCPU-minutes.", "A calculation may also rest on runs that weren't added for it."]}}